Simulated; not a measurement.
{"formula": "FeNi6Cu", "space_group": "P-6m2", "property": "magnetic ground state among collinear orders", "method": {"name": "r²SCAN", "program": "dft", "known_error": "On metals of V to Ni other than oxides and halides in our tests, it told rightly whether a magnet has a net moment or is an antiferromagnet in 82 of 96, made strong magnets' net moments 14% too large on average, and gave moments to 13 of 22 that have no magnetic order. Its competing phases and elements may have used any of our builds. Put on one zero, their energies agreed within 0.13 meV per atom in nine of ten, but about one magnetic run in fifty ended in another state."}, "notes": ["The moments are spins alone, and a site's is that within a sphere whose radius is about 0.4 of its atom's shortest bond.", "A label such as Ni1 counts that element's sites, in the structure's order.", "Moments that are too large can reverse the polarisation's sign, as they do in iron.", "r²SCAN puts the magnetic metals Cr, Fe and Co too low in energy beside many of their compounds, so one that has been made can seem unstable, most of all where that element is among its competing phases.", "In our tests r²SCAN made most magnetic metals' net moments too large, a few by over half. A weak moment can be several times too large, and even a large one may not be real."], "caution": "Some of these results are doubtful; see the notes after them.", "structure": {"cell": {"a": 4.973, "c": 4.034}, "sites": [["Fe", "1a", 0, 0, 0], ["Ni", "3j", 0.5004, 0.4996, 0], ["Ni", "3k", 0.831, 0.169, 0.5], ["Cu", "1d", "1/3", "2/3", 0.5]], "relaxed_in": "r²SCAN", "starting_structure": "a calculated one from the Alexandria database"}, "values": {"magnetic_order": "ferromagnetic", "kind_of_order_is_decided_in_this_method": true, "net_moment_μB_per_formula_unit": 7.11, "magnetisation_T": 0.96, "site_moments_μB": {"Fe": 3.16, "Ni1": 0.75, "Ni2": 0.75}, "spin_polarisation_at_fermi_level_percent": -53, "list_of_orders": [{"order": "parallel spins", "energy_meV_per_magnetic_atom": 0}, {"order": "spins opposed in none of the Fe–Fe pairs at 4.03 Å and 1/3 at 4.97 Å", "energy_meV_per_magnetic_atom": 30}, {"order": "spins opposed in none of the Fe–Fe pairs at 4.03 Å and 2/3 at 4.97 Å", "energy_meV_per_magnetic_atom": 63}, {"order": "spins opposed in all of the Fe–Fe pairs at 4.03 Å and 2/3 at 4.97 Å", "energy_meV_per_magnetic_atom": 77}]}, "ground_state": {"method": "r²SCAN", "program": "dft", "energy_above_hull_meV_per_atom": 54}, "notes_on_the_results": {"notes": ["By their coarse meshes of k-points, the list's energies can be several meV off.", "The polarisation is averaged over about 0.1 eV, and is negative since it favours the minority spin.", "Another structure of this formula, one from Alexandria in space group P4/mmm, lies 30 meV per atom below the crystal.", "This is the lowest state found from seven collinear starts. The list's distances and energies, per Fe or Ni atom, are from rougher runs with fewer k-points, on the structure relaxed from parallel spins. With the two compared states relaxed and with the full k-points, the best other state of short period (spins opposed in none of the pairs at 4.03 Å and 2/3 at 4.97 Å) lies 60 meV per Fe or Ni atom higher. An order that turns over less often, as with two layers up and two down, or unevenly, as with one spin in four, lies closer to parallel spins, at +30 meV per Fe or Ni atom in the rougher runs, but isn't counted as the best other state. The list leaves out further states, from +82 up."]}}